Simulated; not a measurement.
{"kind": "a ferroelectric domain wall's energy and its barrier to moving", "material": "MgSe", "phase": "wurtzite (P6₃mc), whose non-polar parent has flat hexagonal layers. That phase is assumed, and needn't be the stable one, nor switch in practice", "condition": "a bulk crystal strained across its polar axis, by +3% in both directions, with c relaxed, as in a film", "wall": "180° wall on (10-10), the zigzag inversion boundary IDB*", "method": "Plane-wave PAW DFT at 0 K, with no applied field and no zero-point energy, in our DFT code, whose builds are named with the runs below. The main method is r²SCAN+rVV10, on whose forces the structures were relaxed. The periodic cell has 36 sites and two walls, and is 34 Å long. Its first two vectors are the single domain's, and its third was free, under that domain's own stress, so that the energies are enthalpies. The two domains were joined at a plane and relaxed, from 3 starts. The learned potential PET-MAD then relaxed 15 shaken or shifted copies of one wall, and DFT tried 1 of the other forms that it found. The step is a climbing elastic band of 7 images, on which one wall moves by 3.75 Å to its next like place, everywhere at once. PET-MAD relaxed 4 starting paths, and DFT 1 of them, with steps that the potential proposed. All that was done again in r²SCAN and PBEsol, each from its own relaxed crystal. The values in LDA and HSE06 are single points on the main method's structures, stretched to each one's own lattice, which tend to agree better than separate relaxations would. Our DFT code's energies are on a 3×5×1 k-mesh through Γ, where the relaxations had it shifted, at a cutoff of 450 eV (300 in HSE06). Its search for lower electronic states was on for each of those points, which were closed shells, without spin. A real wall moves far more easily, by small nuclei and with the help of heat.", "numerical_checks": "In a few early wurtzites and PbTiO₃, VASP's wall energies and barriers on the same structures lay within 3% of these. In 19 walls a search three times as wide changed no energy by over 0.1%, and lowered no barrier by over 3.4 mJ/m² (7%). In short cells of 17 wurtzites and PbTiO₃ the RPA's wall energies lay 3 to 14% over r²SCAN's, and its barriers within 9%. In AgI, CuI and CuBr its energies were 25 to 290% higher, and its barriers up to 41%. In nine fluorites its energies lay within 3%, but for the Pbca wall's, which were about 10 mJ/m² (35 to 71%) lower, and its barriers were up to 54% higher. In longer cells GaN's values moved by under 1%, and the energy and barrier of PbTiO₃'s 90° wall by 1.5 and 11%.", "series": ["The 180° wall on (10-10), the zigzag inversion boundary IDB*, in bulk MgSe that is strained across its polar axis, changing the biaxial strain"], "lab_check": "No measured barrier or binding energy was found, nor any directly measured wall energy, so those are unchecked. The main method met five of six marks on walls' structure and gap, which were set beforehand. At GaN's (10-10) wall one domain's Ga layers lie 7.5 pm along c from the other's N layers, against a measured 8 ± 1 (7% less), and the wall expands by 4.7 pm, against 0 ± 4, which is the miss (1.7% of the planes' spacing; Labat et al., doi:10.1021/acsnano.5b03857). That plane is lower than (11-20), as is seen. The gap there is unchanged within 0.4%, where luminescence suggests a fall of 0.55% (arXiv:1607.04036). That met its mark only barely, so small changes of a gap shouldn't be trusted. In GaN with 31% Sc, the steps between facing columns are 2% larger for the metals, and 15% smaller for N, than those imaged in a film that its authors modelled at that share (arXiv:2312.08645).", "wall_energy_mJ_per_m2": {"r²SCAN+rVV10": 61.0, "r²SCAN": 55.7, "PBEsol": 53.1, "LDA": 59.8, "HSE06": 52.1}, "barrier_to_one_step_mJ_per_m2": {"r²SCAN+rVV10": 123.0, "r²SCAN": 125.2, "PBEsol": 105.2, "LDA": 111.2, "HSE06": 121.6}, "agreement": "The methods agree on the sign of the wall's energy, and span 15% of the largest value. The methods agree on the sign of the barrier, and span 16% of the largest value.", "frame": "The wall lies in the xy plane, with the domain A above it and B below, and a step moves it upwards, so that B grows. From the non-polar parent, A's cations are shifted against its anions towards +x, and B's towards −x, and at a 90° wall both towards +z as well. A row is a line of atoms along x.", "in_r²SCAN+rVV10": {"single_domain": {"lattice_Å": {"a": 4.335, "c": 6.586}, "tensile_stress_GPa": {"a": 2.3, "c": 0.0}, "change_of_polarisation_as_the_wall_passes_by_Berry_phases_µC_per_cm2": 89.6}, "expansion_across_the_wall_pm": 6, "offset_of_A's_cation_lattice_from_B's_along_x_and_y_pm": [102, 0], "rows_across_the_wall": {"columns": "element, height above the wall (Å), shift along x (Å) from the middle of its three anions in the basal plane and the two along c", "rows": ["Mg -6.3 -0.709", "Mg -5.0 -0.713", "Mg -2.5 -0.694", "Mg -1.3 -0.630", "Mg 1.3 0.630", "Mg 2.5 0.694", "Mg 5.0 0.714", "Mg 6.3 0.708", "Mg 8.8 0.710"]}, "bonds_and_charges": {"about": "An ion's neighbours are the counter-ions within 1.27 times the mean of its three shortest bonds.", "in_a_domain": {"Mg": {"ions_by_number_of_neighbours": {"4": 2}, "shortest_mean_longest_bond_Å": [2.583, 2.597, 2.602], "least_and_most_Bader_charge": [1.66, 1.66]}, "Se": {"least_and_most_Bader_charge": [-1.66, -1.66]}}, "within_2.9_Å_of_the_wall": {"Mg": {"ions_by_number_of_neighbours": {"4": 4}, "shortest_mean_longest_bond_Å": [2.584, 2.597, 2.613], "least_and_most_Bader_charge": [1.66, 1.66]}, "Se": {"least_and_most_Bader_charge": [-1.66, -1.66]}}, "the_same_at_the_top_of_the_step": {"Mg": {"ions_by_number_of_neighbours": {"4": 3}, "shortest_mean_longest_bond_Å": [2.559, 2.642, 3.237], "least_and_most_Bader_charge": [1.66, 1.66]}, "Se": {"least_and_most_Bader_charge": [-1.66, -1.65]}}}, "step": {"wall's_area_in_the_cell_Å2": 28.5, "images'_energies_meV": [0, 93, 219, 167, 101, 167, 219, 92, 0], "share_of_the_step's_dipole_by_formal_charges": [0.0, 0.1, 0.28, 0.39, 0.5, 0.61, 0.72, 0.9, 1.0], "furthest_move": "Mg, by 0.98 Å", "order": "The cell's 2 moving rows go one after another.", "field_that_would_tilt_every_image_below_the_start_to_first_order_MV_per_cm": 15.0}}, "in_r²SCAN": {"lattice_Å": {"a": 4.349, "c": 6.617}, "tensile_stress_GPa": {"a": 2.3, "c": 0.0}, "change_of_polarisation_as_the_wall_passes_by_Berry_phases_µC_per_cm2": 89.7}, "in_PBEsol": {"lattice_Å": {"a": 4.347, "c": 6.546}, "tensile_stress_GPa": {"a": 1.9, "c": 0.0}, "change_of_polarisation_as_the_wall_passes_by_Berry_phases_µC_per_cm2": 87.7}, "band_edges": {"about": "On the k-mesh, with the potentials lined up in the middles of the domains.", "r²SCAN+rVV10": {"gap_of_a_single_domain_eV": 2.961, "gap_of_the_cell_with_walls_eV": 2.929, "shifts_of_its_valence_and_conduction_edges_eV": [0.03, 0.0]}, "HSE06": {"gap_of_a_single_domain_eV": 3.241, "gap_of_the_cell_with_walls_eV": 3.21, "shifts_of_its_valence_and_conduction_edges_eV": [0.03, 0.0]}}, "structure_in_r²SCAN+rVV10": {"about": "The atoms within 5.5 Å of the plane where the domains were joined, in Å.", "cell": [[6.586, 0.0, 0.0], [0.0, 4.335, 0.0], [0.0, 2.169, 33.918]], "atoms": ["Mg 2.845 0.000 -5.043", "Se 0.263 0.000 -5.019", "Mg -0.438 0.000 -2.508", "Se 3.564 0.001 -2.543", "Mg 2.845 2.168 -1.317", "Se 0.238 2.167 -1.259", "Mg 0.577 2.167 1.331", "Se 3.184 2.167 1.274", "Mg 3.860 4.334 2.522", "Se -0.143 4.334 2.556", "Mg 0.577 4.334 5.056", "Se 3.159 4.334 5.034"]}, "run_times": ["r²SCAN+rVV10 relaxation of the unit cell in our DFT code, with starts or steps proposed by the learned potential PET-MAD, and its Berry phases, 2 runs (4 atoms): 28 to 45 s each on 8 vCPUs (AMD EPYC).", "r²SCAN+rVV10 relaxations and elastic bands of a clean wall in our DFT code, with starts or steps proposed by the learned potential PET-MAD (36 atoms): 440 s on 16 vCPUs (AMD EPYC).", "r²SCAN+rVV10 single points in our DFT code, with a search for lower electronic states (36 atoms): 56 s on 16 vCPUs (Intel Xeon).", "LDA relaxation of the unit cell in our DFT code, with starts or steps proposed by the learned potential PET-MAD, and its Berry phases, 2 runs (4 atoms): 39 to 45 s each on 8 vCPUs (AMD EPYC, Intel Xeon).", "LDA single points in our DFT code, with a search for lower electronic states (36 atoms): 62 s on 16 vCPUs (Intel Xeon).", "HSE06 relaxation of the unit cell in our DFT code, with starts or steps proposed by the learned potential PET-MAD, 2 runs (4 atoms): 22 to 87 s each on 8 vCPUs (AMD EPYC, Intel Xeon).", "HSE06 single points in our DFT code, with a search for lower electronic states (36 atoms): 684 s on 16 vCPUs (Intel Xeon 6975P-C).", "r²SCAN relaxation of the unit cell in our DFT code, with starts or steps proposed by the learned potential PET-MAD, and its Berry phases, 2 runs (4 atoms): 65 to 87 s each on 8 vCPUs (Intel Xeon).", "r²SCAN relaxations and elastic bands of a clean wall in our DFT code, with starts or steps proposed by the learned potential PET-MAD (36 atoms): 889 s on 16 vCPUs (Intel Xeon).", "r²SCAN single points in our DFT code, with a search for lower electronic states (36 atoms): 76 s on 16 vCPUs (Intel Xeon).", "PBEsol relaxation of the unit cell in our DFT code, with starts or steps proposed by the learned potential PET-MAD, and its Berry phases, 2 runs (4 atoms): 35 to 66 s each on 8 vCPUs (AMD EPYC, Intel Xeon).", "PBEsol relaxations and elastic bands of a clean wall in our DFT code, with starts or steps proposed by the learned potential PET-MAD (36 atoms): 696 s on 16 vCPUs (Intel Xeon).", "PBEsol single points in our DFT code, with a search for lower electronic states (36 atoms): 35 s on 16 vCPUs (AMD EPYC)."]}